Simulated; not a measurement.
{"material": "amorphous SiO₂/largely crystalline HfO₂ with an oxide layer of 50% Ca and 50% Pr", "family": "dipole layers between amorphous silica and largely crystalline hafnia", "design": {"dopant": "Pr", "codopant": "Ca", "share": 50}, "added_cations_1e14_per_cm2": {"Ca": 3.63, "Pr": 3.63}, "method": "Learned potentials made this structure. NEP89 quenched the two films, and PET-MAD relaxed them, and then, with every mass set to 25 u, melted the middle of the stack at 5000 K, held it at 3200 K for 4.5 ps, cooled it to 1400 K in 9 ps and then to 100 K, and relaxed it. r²SCAN in our DFT code at 500 eV (PAW, Γ point, dipole correction) then relaxed it for up to 12 steps, towards 0.12 eV/Å. Atoms tagged 0 stayed where the potentials put them, and those tagged 2 moved as one body. The undoped stacks' and crystalline oxides' values were calculated beforehand in our DFT code, with the same PAW files. A threshold shift is the vacuum step of a blank, which is the same stack with a layer of HfO₂, less this stack's. The learned potential is poor for open 4f shells, so it melted La in place of Pr, and only the DFT relaxation tells the two apart. There Pr is trivalent, with its 4f electrons held in the core, so their levels are left out of the gap.", "check_against_measurements": "This method missed its check: for six elements, differences between mean shifts were 0.32 V off, where 0.25 was allowed and predicting no change gives 0.44. That supports a large change's direction, and not its size. The other quantities are unchecked. No measured shift was compared for Ca. No measured shift was compared for Pr.", "limits": "There is no silicon channel, gate metal or fixed charge, and the layer was put at the interface by hand. The potentials have no explicit long-range electrostatics. PET-MAD's energies favour large dipoles more than r²SCAN's do, so it probably exaggerates differences between layers. The slab's free faces can set its gap. The melt's height is fixed by an assumed volume for each oxide, which the added thickness mostly repeats.", "note": "This is one small glass. Its step scatters from glass to glass by 0.6 to 1.2 V, depending on the layer, so only the mean of many is a prediction. A state's shares are as our DFT code divides it among the atoms, and another division would give other shares.", "caution": "Some of these results are doubtful; see the notes after them.", "zero_of_the_shifts": "The blank only adds HfO₂ to HfO₂, which should shift nothing, yet its vacuum step lies 0.26 ± 0.05 V from that of the stack with no layer, for an unknown cause. So the zero of these shifts is unsure by about that much, and those from the blank were mostly more negative than the measured ones.", "threshold_shift_of_all_cells_V": {"mean": -0.807, "standard_error": 0.086, "cells": 125, "mean_from_the_stack_with_no_layer": -0.549}, "r2SCAN": {"vacuum_step_hafnia_less_silica_eV": -0.869, "slab_gap_eV": 4.002, "highest_filled_state_shares": {"O": 0.95, "Si": 0.0, "Hf": 0.04, "Pr": 0.0, "Ca": 0.01}, "lowest_empty_state_shares": {"O": 0.52, "Si": 0.02, "Hf": 0.34, "Pr": 0.07, "Ca": 0.05}, "threshold_shift_V": 0.322, "largest_force_left_eV_per_angstrom": 0.113, "dopants": {"Ca": {"effective_coordination_number": 5.32, "oxygen_bond_angstrom": 2.367, "share_of_its_oxygens_on_Si": 0.33, "share_of_its_oxygens_on_Hf": 0.78}, "Pr": {"effective_coordination_number": 5.89, "oxygen_bond_angstrom": 2.452, "share_of_its_oxygens_on_Si": 0.32, "share_of_its_oxygens_on_Hf": 0.68}}, "Si_O_Si_bridges": 43, "oxygens_on_one_Si": 10, "O_O_bonds": 0}, "structure_from_the_learned_potentials": {"cell_angstrom": [10.5, 10.5, 29.0], "elements": "O O Si Si O O O O O Si O O O Si Si Si O O Si O Si O O Si O Si O Si O O O O O O O Si Si O Si O Si Si Si O O O Si Si O Si O O O O Si O O Si O O O O O O Si O O O O O Si O Hf O O O O Hf Hf Hf O O O O O Hf O Hf O Hf O O O O Hf Hf O O Hf O O O Hf Hf Hf O O O O Hf O O Hf O O Hf Hf O O O O O O O O Hf O Hf O O O O Hf O O O Hf Hf O Hf O O Hf O O Pr Ca Ca O Pr Ca Pr O O O O Ca O O O Pr O", "tags": "010111000101001111101011001110110110000000100001010000011011101101010011221212221111212121112222121211121222112221121122122111121112122122211212111111111111111111", "positions_angstrom": [[4.548, 9.423, 6.255], [9.92, 3.544, 9.295], [1.286, 8.733, 8.864], [0.66, 2.588, 9.685], [6.195, 1.464, 12.615], [2.917, 0.844, 10.437], [8.358, 1.677, 8.425], [8.595, 7.397, 7.718], [8.01, 4.345, 7.53], [4.636, 6.244, 10.247], [7.079, 8.586, 5.765], [0.395, 1.545, 10.919], [4.397, 6.359, 8.642], [4.321, 5.8, 7.145], [5.637, 8.041, 12.422], [6.346, 1.37, 14.336], [8.843, 8.651, 10.069], [8.324, 5.01, 12.118], [9.548, 5.911, 11.492], [0.946, 1.65, 8.407], [9.361, 7.409, 9.13], [2.76, 8.645, 8.176], [6.233, 0.985, 9.829], [6.089, 2.001, 11.085], [8.089, 6.135, 5.539], [7.242, 4.876, 6.186], [7.032, 8.808, 12.048], [3.388, 2.262, 9.834], [9.436, 9.885, 12.461], [6.336, 0.711, 5.283], [4.916, 7.664, 10.984], [3.306, 5.543, 10.88], [6.229, 2.314, 7.322], [4.459, 8.638, 13.394], [0.574, 5.414, 11.631], [0.662, 1.818, 6.796], [0.393, 9.435, 6.189], [3.767, 2.085, 8.257], [6.037, 2.273, 5.725], [2.039, 2.406, 6.22], [8.977, 3.139, 7.994], [6.831, 1.205, 8.323], [1.553, 0.331, 11.138], [0.237, 0.528, 5.89], [6.647, 10.227, 7.702], [4.456, 2.57, 5.584], [3.451, 2.866, 6.84], [8.618, 8.759, 11.696], [1.895, 8.942, 5.747], [2.189, 5.243, 12.07], [9.952, 2.892, 6.711], [6.951, 3.549, 5.213], [3.434, 4.455, 7.122], [9.718, 8.455, 5.596], [8.378, 7.651, 6.131], [4.604, 2.693, 10.827], [2.108, 3.292, 9.94], [3.227, 8.516, 6.602], [2.489, 6.489, 13.116], [2.36, 3.85, 12.796], [1.598, 0.159, 12.713], [3.613, 6.975, 6.275], [5.934, 4.205, 12.706], [6.068, 5.451, 10.388], [6.135, 9.835, 6.205], [9.026, 6.071, 9.971], [0.512, 7.299, 9.04], [5.98, 6.764, 13.362], [0.296, 9.447, 7.802], [5.799, 5.492, 6.579], [6.844, 4.528, 11.461], [1.25, 9.447, 10.32], [1.478, 0.124, 22.257], [5.313, 8.879, 21.778], [2.85, 1.697, 18.636], [0.11, 0.128, 23.73], [9.216, 7.006, 19.555], [9.316, 1.874, 23.357], [1.478, 7.125, 22.256], [9.316, 8.873, 23.36], [1.238, 7.208, 20.192], [5.702, 5.459, 18.025], [3.929, 9.345, 17.764], [9.432, 3.494, 14.814], [5.358, 7.128, 23.736], [7.768, 6.232, 18.21], [8.17, 0.124, 23.786], [3.997, 6.882, 14.366], [2.59, 1.874, 21.973], [0.147, 5.384, 19.537], [6.419, 3.558, 20.191], [9.269, 10.278, 18.911], [0.111, 7.127, 23.73], [8.17, 3.625, 23.784], [4.063, 8.873, 23.361], [6.727, 7.125, 22.262], [3.975, 7.396, 19.699], [0.063, 5.38, 21.773], [2.81, 9.014, 19.365], [7.838, 1.875, 21.974], [4.863, 5.3, 15.257], [1.766, 5.583, 18.097], [5.551, 3.941, 16.612], [1.478, 3.625, 22.256], [4.862, 5.641, 19.806], [8.17, 7.124, 23.787], [5.359, 0.126, 23.735], [7.839, 5.376, 21.973], [0.669, 2.958, 17.379], [4.583, 1.87, 19.777], [7.841, 8.874, 21.974], [5.359, 3.626, 23.736], [4.062, 5.374, 23.362], [9.857, 5.734, 17.442], [1.217, 3.735, 20.052], [4.063, 1.873, 23.363], [7.555, 2.292, 19.142], [6.618, 6.838, 20.01], [0.064, 8.879, 21.774], [5.312, 5.379, 21.779], [10.155, 7.942, 15.598], [0.11, 3.626, 23.728], [2.918, 3.625, 23.784], [1.008, 8.637, 18.063], [4.082, 10.437, 20.08], [2.425, 3.622, 18.071], [6.668, 0.639, 19.986], [6.728, 0.124, 22.263], [8.467, 1.958, 17.364], [3.638, 3.255, 16.51], [8.976, 3.952, 19.132], [2.918, 0.124, 23.785], [0.955, 7.087, 16.837], [0.063, 1.879, 21.771], [2.592, 8.875, 21.97], [1.29, 10.234, 20.143], [9.314, 5.374, 23.358], [6.727, 3.625, 22.262], [5.312, 1.88, 21.778], [9.377, 3.667, 16.759], [3.871, 3.887, 19.564], [2.917, 7.124, 23.783], [10.231, 8.765, 19.737], [2.59, 5.375, 21.972], [2.474, 7.469, 15.588], [8.924, 9.989, 16.479], [4.207, 3.091, 13.597], [7.306, 5.059, 14.293], [6.347, 2.915, 14.986], [9.891, 1.575, 13.542], [0.412, 1.638, 19.346], [0.807, 8.717, 13.758], [7.464, 7.996, 17.484], [7.574, 4.777, 16.624], [9.413, 7.366, 12.272], [0.091, 0.141, 15.083], [3.661, 0.761, 16.606], [7.239, 3.108, 10.755], [4.903, 0.873, 14.81], [5.754, 2.258, 18.05], [5.929, 9.001, 19.132], [7.744, 0.642, 14.66]]}, "structure_after_r2SCAN": {"cell_angstrom": [10.5, 10.5, 29.0], "elements": "O O Si Si O O O O O Si O O O Si Si Si O O Si O Si O O Si O Si O Si O O O O O O O Si Si O Si O Si Si Si O O O Si Si O Si O O O O Si O O Si O O O O O O Si O O O O O Si O Hf O O O O Hf Hf Hf O O O O O Hf O Hf O Hf O O O O Hf Hf O O Hf O O O Hf Hf Hf O O O O Hf O O Hf O O Hf Hf O O O O O O O O Hf O Hf O O O O Hf O O O Hf Hf O Hf O O Hf O O Pr Ca Ca O Pr Ca Pr O O O O Ca O O O Pr O", "tags": "010111000101001111101011001110110110000000100001010000011011101101010011221212221111212121112222121211121222112221121122122111121112122122211212111111111111111111", "positions_angstrom": [[4.548, 9.423, 6.255], [9.917, 3.537, 9.297], [1.286, 8.733, 8.864], [0.654, 2.582, 9.686], [6.3, 1.435, 12.518], [2.913, 0.839, 10.426], [8.358, 1.677, 8.425], [8.595, 7.397, 7.718], [8.01, 4.345, 7.53], [4.633, 6.265, 10.239], [7.079, 8.586, 5.765], [0.392, 1.533, 10.922], [4.397, 6.359, 8.642], [4.321, 5.8, 7.145], [5.615, 8.016, 12.402], [6.35, 1.319, 14.219], [8.821, 8.636, 10.04], [8.324, 4.988, 12.063], [9.551, 5.874, 11.441], [0.946, 1.65, 8.407], [9.362, 7.398, 9.12], [2.76, 8.645, 8.176], [6.215, 0.984, 9.808], [6.091, 2.034, 11.036], [8.089, 6.135, 5.539], [7.242, 4.876, 6.186], [7.031, 8.754, 12.042], [3.38, 2.262, 9.828], [9.444, 9.836, 12.404], [6.336, 0.711, 5.283], [4.862, 7.696, 10.967], [3.315, 5.523, 10.836], [6.229, 2.314, 7.322], [4.472, 8.617, 13.412], [0.573, 5.377, 11.563], [0.662, 1.818, 6.796], [0.393, 9.435, 6.189], [3.767, 2.085, 8.257], [6.037, 2.273, 5.725], [2.039, 2.406, 6.22], [8.977, 3.139, 7.994], [6.831, 1.205, 8.323], [1.56, 0.323, 11.132], [0.237, 0.528, 5.89], [6.647, 10.227, 7.702], [4.456, 2.57, 5.584], [3.451, 2.866, 6.84], [8.603, 8.716, 11.662], [1.895, 8.942, 5.747], [2.186, 5.251, 12.015], [9.952, 2.892, 6.711], [6.951, 3.549, 5.213], [3.434, 4.455, 7.122], [9.718, 8.455, 5.596], [8.378, 7.651, 6.131], [4.596, 2.698, 10.802], [2.098, 3.286, 9.94], [3.227, 8.516, 6.602], [2.463, 6.547, 12.999], [2.363, 3.889, 12.789], [1.597, 0.14, 12.704], [3.613, 6.975, 6.275], [5.945, 4.134, 12.616], [6.087, 5.52, 10.374], [6.135, 9.835, 6.205], [9.022, 6.047, 9.927], [0.512, 7.299, 9.04], [5.93, 6.694, 13.28], [0.296, 9.447, 7.802], [5.799, 5.492, 6.579], [6.848, 4.536, 11.39], [1.244, 9.438, 10.322], [1.403, 0.03, 21.977], [5.238, 8.784, 21.498], [2.769, 1.605, 18.359], [0.035, 0.034, 23.45], [9.123, 6.901, 19.34], [9.24, 1.78, 23.077], [1.402, 7.03, 21.976], [9.24, 8.778, 23.08], [1.16, 7.143, 19.905], [5.61, 5.462, 17.771], [3.789, 9.226, 17.491], [9.35, 3.41, 14.646], [5.283, 7.033, 23.456], [7.668, 6.217, 17.986], [8.095, 0.03, 23.505], [3.96, 6.848, 14.317], [2.515, 1.78, 21.693], [0.078, 5.251, 19.294], [6.43, 3.435, 19.901], [9.107, 10.233, 18.752], [0.036, 7.033, 23.45], [8.095, 3.53, 23.504], [3.988, 8.778, 23.081], [6.652, 7.03, 21.982], [3.877, 7.322, 19.448], [-0.012, 5.286, 21.492], [2.658, 8.909, 19.095], [7.763, 1.78, 21.693], [4.785, 5.198, 15.111], [1.685, 5.472, 17.816], [5.507, 3.816, 16.509], [1.403, 3.53, 21.976], [4.759, 5.577, 19.544], [8.094, 7.029, 23.506], [5.284, 0.032, 23.454], [7.764, 5.281, 21.692], [0.628, 2.848, 17.092], [4.51, 1.744, 19.499], [7.766, 8.779, 21.694], [5.284, 3.532, 23.456], [3.987, 5.279, 23.082], [9.74, 5.604, 17.274], [1.226, 3.655, 19.79], [3.988, 1.779, 23.082], [7.552, 2.075, 18.959], [6.521, 6.768, 19.759], [-0.012, 8.784, 21.493], [5.237, 5.285, 21.498], [10.008, 7.776, 15.375], [0.035, 3.531, 23.448], [2.842, 3.531, 23.504], [0.81, 8.568, 17.797], [3.952, 10.321, 19.802], [2.371, 3.521, 17.771], [6.547, 0.463, 19.772], [6.652, 0.029, 21.982], [8.402, 1.807, 17.142], [3.598, 3.118, 16.22], [9.068, 3.646, 18.962], [2.843, 0.03, 23.504], [0.816, 6.986, 16.622], [-0.012, 1.785, 21.491], [2.516, 8.78, 21.69], [1.176, 10.15, 19.868], [9.239, 5.28, 23.078], [6.651, 3.53, 21.982], [5.236, 1.785, 21.498], [9.296, 3.53, 16.589], [3.866, 3.791, 19.213], [2.842, 7.03, 23.503], [10.09, 8.686, 19.502], [2.515, 5.28, 21.691], [2.354, 7.436, 15.44], [8.857, 9.888, 16.322], [4.19, 3.15, 13.65], [7.283, 4.991, 14.211], [6.337, 2.852, 14.886], [9.899, 1.437, 13.48], [0.346, 1.602, 19.102], [0.784, 8.613, 13.628], [7.388, 7.972, 17.25], [7.505, 4.655, 16.514], [9.433, 7.333, 12.212], [0.145, 0.005, 15.031], [3.484, 0.618, 16.296], [7.215, 3.144, 10.621], [4.899, 0.808, 14.644], [5.718, 2.09, 17.826], [5.747, 8.897, 18.899], [7.742, 0.569, 14.556]]}, "notes_on_the_results": {"known_limit": "Where our DFT code holds a lanthanide's 4f shell in the core, it uses pslibrary's PAW files with an added f projector. That projector was set by agreement with VASP, so a repeat in VASP isn't wholly independent. "}, "run_times": ["melt and quench of 2 cells with the learned potential PET-MAD, 64 runs (162 atoms): 2,072 to 5,404 s each on 4 vCPUs (AMD EPYC, Intel Xeon).", "r²SCAN relaxation in our DFT code, 126 runs (162 atoms): 146 to 1,388 s each on 16 vCPUs (AMD EPYC, Intel Xeon).", "HSE06 single point in our DFT code, 4 runs (162 atoms): 453 to 1,267 s each on 16 vCPUs (AMD EPYC, Intel Xeon)."]}